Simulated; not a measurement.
{"formula": "CuHg2BS4", "space_group": "I-4", "property": "point defect", "of": {"defect": "Hg vacancy", "site": ["Hg", "2c", 0, 0.5, 0.25]}, "method": {"name": "r²SCAN supercell at one k-point, searched from several starting structures in PBEsol, corrected for its size, and set against HSE06's band edges", "program": "VASP 6.6.1, with our DFT code for the band edges and the permittivity, and pydefect 0.10.1 for the correction"}, "notes": ["The remaining notes are on the crystal's structure and ground state.", "r²SCAN puts Cu's and Ag's filled d levels too high, so such a compound's gap is typically 0.6 to 1.1 eV too narrow, and can close."], "caution": "Some of these results are doubtful; see the notes after them.", "structure": {"cell": {"a": 5.493, "c": 10.195}, "sites": [["Cu", "2a", 0, 0, 0], ["Hg", "2b", 0, 0, 0.5], ["Hg", "2c", 0, 0.5, 0.25], ["B", "2d", 0, 0.5, 0.75], ["S", "8g", 0.1786, 0.2794, 0.8638]], "relaxed_in": "r²SCAN", "starting_structure": "a calculated one from the Alexandria database"}, "values": {"host_band_gap_eV": 1.25, "stable_charges": [2, -2], "transition_levels": [{"charges": "+2/-2", "above_valence_band_eV": 0.23, "below_conduction_band_eV": 1.02}], "formation_energy_with_fermi_level_at_valence_band_top_eV": {"+2": 1.02, "+1": 1.93, "0": 1.76, "-1": 1.83, "-2": 1.96}, "formation_energy_with_fermi_level_in_mid_gap_eV": 0.7, "growth_for_these_energies": {"favours_the_defect": "most", "chemical_potentials_from_elements_at_0_K_eV": {"Hg": -0.12}, "in_equilibrium_with": ["the phases into which the crystal would decompose, in its place", "solid HgS from the Materials Project", "solid CuBS₂ from the Materials Project", "solid B₂S₃ from our own calculations", "solid Cu₃BS₄ from Alexandria"]}, "opposite_growth": {"chemical_potentials_from_elements_at_0_K_eV": {"Hg": 0.0}, "in_equilibrium_with": ["the phases into which the crystal would decompose, in its place", "elemental Hg"], "adds_to_formation_energy_eV": 0.12}}, "ground_state": {"method": "r²SCAN", "program": "our DFT code", "energy_above_hull_meV_per_atom": 34, "magnetic_order": "none"}, "notes_on_the_results": {"notes": ["Charges from +2 to −2 were calculated, in a supercell of 48 atoms whose images lie 10.1 Å apart. There, at one mean-value k-point, away from Γ, VASP relaxed 19 defect structures with PBEsol, and then, with r²SCAN, the best at each charge that the defect held. A relaxation stops, often at its first step in the second functional, once it is predicted to gain under 4 meV more in the first or 8 meV in the second, and that gain is counted. One that runs out of steps may have up to 50 meV left. The size correction (after Kumagai and Oba) uses a static permittivity of 17.2 to 19.8 by axis, from our DFT code's perturbation theory with r²SCAN. That functional gives this crystal a direct gap of only 0.44 eV, so the permittivity is a rough one, from a coarse k-mesh that avoids the points of high symmetry. Of two sites it is on the one that is lowest at a charge of −2, by 0.30 eV in PBEsol. Its other charges were started only there, and on another site its levels may differ.", "Aligned by the mean electrostatic potential, HSE06's valence-band top lies 0.59 eV below r²SCAN's, and its conduction-band bottom 0.21 eV above r²SCAN's, whose gap is 0.45 eV with the supercell's settings. These values leave out spin–orbit coupling, which hardly changes the ground state's gap. Unless it is said below, a deep level stays put while those edges move, so its depth changes by that edge's shift.", "The level (+2/−2) takes more than one electron at once (negative U), and there the charge +1 lies 0.67 eV higher, 0 lies 0.27 eV higher and −1 lies 0.11 eV higher.", "At a charge of −2, its 4 nearest S (at first 2.61 Å away) move about 0.1 Å inwards. At a charge of +2, one S atom nearby moves 3.1 Å, into the empty site, and then has 2 S at 2.10 to 2.16 Å.", "At a charge of 0 it or the atoms near it can rearrange, but the best such structure that was found misses being stable by 0.27 eV where it comes nearest: one S atom nearby moves 1.9 Å towards the site, and then has 1 S at 2.05 Å.", "These energies put the crystal 34 meV per atom above its competing phases of other formulas, so it is taken as level with them, which narrows the chemical potentials' range or fixes them.", "At a charge of 0 at least one starting structure didn't settle, or rearranged the whole cell, and is left out. At a charge of 0 or above, the vacancy's holes can bond the anions around it in many ways. So further starting structures brought those anions together, or moved one towards the empty site. The most promising new structures, if any, were also relaxed in r²SCAN, and count where it finds them clearly lower. A still lower one isn't ruled out. That near the valence-band top, and at so high a charge, (+2/−2) may not lie in the gap at all, given the error of the correction for the cell's size.", "With the Fermi level less than 0.28 eV below the conduction-band bottom its energy is below zero, so it would form until it had pushed the Fermi level back.", "The level (+2/−2) lies inside r²SCAN's own valence band, and would leave the gap if it moved with that edge to HSE06's. Only the nearest neighbours are listed, so longer bonds may be left out."], "on_the_method": {"known_error": "This sort of defect wasn't checked systematically, but donors' levels deeper than 0.1 eV were 0.4 eV from measured ones on average, and anion vacancies' 0.6 eV; formation energies were 0.5 eV off for Schottky and Frenkel pairs, nearly all in halides, and a like calculation of neutral oxygen vacancies was 0.8 eV off."}}, "run_times": {"this_property": ["Our DFT code, HSE06 single point with band energies (8 atoms, 5×5×5 k-mesh, bands at 2 k-points): 1.9 min on 16 vCPUs (Intel Xeon).", "Our DFT code, r²SCAN single point with band energies (8 atoms, 128 k-points, bands at 4 k-points): 4 s on 4 vCPUs (AMD EPYC 9R45).", "Our DFT code, r²SCAN DFPT permittivity and Born charges with their ground state (8 atoms, 4×4×4 k-mesh): 3.5 min on 4 vCPUs (AMD EPYC 9R14).", "Our DFT code, r²SCAN DFPT Γ-point phonons with their ground state (8 atoms, 4×4×4 k-mesh): 15 min on 4 vCPUs (AMD EPYC 9R45).", "pydefect, finite-size charge corrections, 17 runs: 2 to 3 s each on 4 vCPUs, summing to 35 s.", "Its runs, timed or not, include those on the perfect crystal, and any on an element, but not those behind its hull of competing phases."]}}